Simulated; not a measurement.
{"series": "A surface atom hands back one end group and leaves with two (the surface: Si(100)-(2×1), with one X on each dimer atom; the site: 1; the atom's end groups: X₃; the atom's bonds to the solid: 1; the earlier steps: 2 × X₂; the atom's replaced neighbours: 3 Ge; the group that moves: X)", "what_changes": "the halogen X", "about": "These values are gathered from the members' own records, and the series may have further members that aren't given here. A pair of members is compared in the methods that have both. The methods disagree on it if two put it in opposite orders, each by more than any stated margin, and it's otherwise too close to tell if one is within that margin. Signs are counted likewise. A percentage is null where the mean size is within the margin. Agreement between methods doesn't show that they're right.", "quantities": [{"quantity": "the reaction energy, in eV", "methods_and_checks": [{"for": ["F"], "about": "Plane-wave PAW DFT on slabs in the DFT code, with no zero-point terms. A learned potential proposed the structures, r²SCAN+rVV10 converged them, and any other method is a single point on those. Against seven measured activation energies of eliminations from silanes, halodisilanes and germanes in the gas, r²SCAN+rVV10 with zero-point terms was off by 0.18 eV on average (8%), and missed our mark on the changes between like reactions (0.28 eV off, or about 100% of their mean size). On those molecules ωB97M-V (7%) and CCSD(T) (5%) met our marks. Taking SiF₂, SiCl₂, GeCl₂ or GeBr₂ out of a whole dimer on a perfect (100) terrace needed about twice the energy that their measured desorption temperatures imply (2.1 eV or 93% more, for an assumed prefactor of 10¹⁴ per second), which missed our mark, so a real face probably loses them by another route. RPBE has no dispersion term, so can put a state that dispersion binds, as it does a large adsorbed molecule, far too high. The methods' agreement is therefore also counted without it. A value “on a cluster” is a hybrid's on the slab, corrected to the named method on a cluster that is cut from it, and so isn't independent of that hybrid's."}, {"for": ["Cl"], "about": "Plane-wave PAW DFT on slabs in the DFT code, with no zero-point terms. A learned potential proposed the structures, r²SCAN+rVV10 converged them, and any other method is a single point on those. Against seven measured activation energies of eliminations from silanes, halodisilanes and germanes in the gas, r²SCAN+rVV10 with zero-point terms was off by 0.18 eV on average (8%), and missed our mark on the changes between like reactions (0.28 eV off, or about 100% of their mean size). On those molecules ωB97M-V (7%) and CCSD(T) (5%) met our marks. Taking SiF₂, SiCl₂, GeCl₂ or GeBr₂ out of a whole dimer on a perfect (100) terrace needed about twice the energy that their measured desorption temperatures imply (2.1 eV or 93% more, for an assumed prefactor of 10¹⁴ per second), which missed our mark, so a real face probably loses them by another route. RPBE has no dispersion term, so can put a state that dispersion binds, as it does a large adsorbed molecule, far too high. The methods' agreement is therefore also counted without it."}], "members": [{"member": "F", "note": "Its own record lists a doubt. On its path the group first parts from its back bond, and only then hands over its F. Earlier steps left its group in a pit, and the value includes the relief of any strain there.", "r²SCAN+rVV10": 3.48, "HSE06-D3(BJ)": 3.38, "rev-vdW-DF2": 2.88, "RPBE": 2.09, "ωB97M-V on a cluster": 3.18}, {"member": "Cl", "note": "Its own record lists a doubt. Earlier steps left its group in a pit, and the value includes the relief of any strain there. Its layer is crowded, and the value includes that strain or its relief.", "r²SCAN+rVV10": 1.29, "HSE06-D3(BJ)": 1.38, "rev-vdW-DF2": 1.02, "RPBE": -0.32, "ωB97M-V": 1.18}], "agreement": {"margin": 0.03, "all methods but RPBE and ωB97M-V on a cluster": {"on_each_member's_sign": {"agree": 2, "disagree": 0}, "on_each_pair's_order": {"agree": 1, "disagree": 0}}, "all methods": {"on_each_member's_sign": {"agree": 1, "disagree": 1}, "on_each_pair's_order": {"agree": 1, "disagree": 0}}, "HSE06-D3(BJ) against r²SCAN+rVV10": {"on_each_member's_sign": {"agree": 2, "disagree": 0}, "on_each_pair's_order": {"agree": 1, "disagree": 0}, "mean_difference": -0.005, "mean_absolute_difference_as_percent_of_the_mean_size": 4.0, "mean_absolute_difference_in_changes_between_members_as_percent_of_their_mean_size": 8.7}, "rev-vdW-DF2 against r²SCAN+rVV10": {"on_each_member's_sign": {"agree": 2, "disagree": 0}, "on_each_pair's_order": {"agree": 1, "disagree": 0}, "mean_difference": -0.435, "mean_absolute_difference_as_percent_of_the_mean_size": 18.2, "mean_absolute_difference_in_changes_between_members_as_percent_of_their_mean_size": 15.1}, "RPBE against r²SCAN+rVV10": {"on_each_member's_sign": {"agree": 1, "disagree": 1}, "on_each_pair's_order": {"agree": 1, "disagree": 0}, "mean_difference": -1.5, "mean_absolute_difference_as_percent_of_the_mean_size": 62.9, "mean_absolute_difference_in_changes_between_members_as_percent_of_their_mean_size": 10.0}}}]}